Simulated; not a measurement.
{"material": "Hf0.5Zr0.5O2 with Lu on 6.25% of the cation sites and compensating vacancies on 1.56% of the O sites, stress-free", "series": ["Hf0.5Zr0.5O2 with 2 X on cation sites and 1 anion vacancy, in a cell of 32 formula units, stress-free: the element X changes", "Fluorite oxides with 2 Lu on cation sites and 1 anion vacancy, in a cell of 32 formula units, stress-free: the host changes", "Hf0.5Zr0.5O2 with 2n Lu on cation sites and n anion vacancies, in a cell of 32 formula units, stress-free: the number n changes"], "method": "Plane-wave PAW DFT in our DFT code, with static nuclei, in a neutral periodic cell of 32 formula units, Hf15Zr15Lu2O63. Structures were searched with the learned potential PET-MAD, which also proposed the steps, and relaxed on r²SCAN+rVV10's forces at the k-point (¼, ¼, ¼). Values in r²SCAN, PBEsol and LDA are each relaxed again in that functional, on its own lattice, and HSE06's are single points on the r²SCAN+rVV10 structures. Energies, gaps and charges are taken on four k-points that include Γ, after a search for lower electronic states, which also tries spin in the main method, and in the others if the gap is narrow. A gap is between the last filled and the first empty level there, a defect's included. The smooth cutoff is centred at 570 eV, or 510 eV in HSE06. The cell's edges are free and its angles held, but for the monoclinic phase's own. The polar phase's long axis is a, its polar and spacer layers alternate along b, and its polar axis is c. Space groups are those of the pure oxides. Each phase was tested for a plateau by relaxing its atoms further, towards 0.001 eV/Å, and then its cell if they moved, and any fall of over 0.5 meV per formula unit was kept. The cations are in one fixed quasi-random arrangement. Coordinations are Hoppe's effective ones, with their weighted bond lengths. PET-MAD tried each compensating vacancy or guest anion on each site in turn, separately in each stress-free phase. The search for the tetragonal phase leans against forms in which Hf and Zr lose their eighth bond, and of two searches for a sevenfold phase, one that keeps it whole is preferred to one that half collapses. Two cells' levels are lined up by the mean electrostatic potential at their O atoms. There is no vibrational, surface or interface energy.", "known_errors": ["The checks against measurements give mean differences, for r²SCAN+rVV10 unless another method is named. Our marks were set beforehand. A value's is in brackets, and changes between compositions or stresses have to be within 50% of their size, with 80% going the right way.", "The polar phase's lattice constants, against measured ones of HfO2 with Ce, Y or Zr and of ZrO2: 0.6% off on 16 values (mark 1%). This met our marks.", "The HSE06 gap, against a film of Hf0.5Zr0.5O2: 6% too high on 1 value (mark 10%). This met our marks.", "The tetragonal phase's energy over the monoclinic's at 0 K, against the heats of that change in hot HfO2 and ZrO2: 28% too high on 2 values (mark 30%); the change is 98% off. This missed our marks.", "Whether the dopants with which one lab found a high remanent polarisation (Y, La, Sr, Ba, Nd, Sm and Er) favour polar over monoclinic HfO2, at 6.25%, more than those with a low one (Al, Ga, In, Mg, Co and Ni): 42 of 42 pairs go the right way. This met our marks. The order within either group wasn't tested.", "Which way HfO2's phases move with more Y, Sr, Ba, Mg or Ce, against experiment: 5 of 6 go the right way. This met our marks. The wrong one is Mg's.", "Other dopants weren't checked, nor the effects of vacancies or strain.", "VASP's r²SCAN+rVV10 differs by 6% on 23 energies (of 36 meV per formula unit on average).", "In undoped crystals, on 33 energies (of 47 meV per formula unit on average), the differences from the RPA are 6% for r²SCAN+rVV10, 33% for r²SCAN, 13% for PBEsol, 35% for LDA and 50% for HSE06.", "A doped cell's stress-free phases are searched twice, the second time harder. So a lower form may remain.", "Another quasi-random arrangement of the dopants changed 84 energies between phases by 24% on average, and 28 meV per formula unit at most."], "doubts": ["Some of these results are doubtful; see the notes after them."], "energy_over_the_polar_phase_meV_per_formula_unit": {"monoclinic (P2₁/c)": {"r²SCAN+rVV10": -32.6, "r²SCAN": -49.0, "PBEsol": -49.4, "LDA": -37.6, "HSE06": -58.9, "methods_agree_on_the_sign": "yes"}, "antipolar orthorhombic (Pbca)": {"r²SCAN+rVV10": -13.5, "r²SCAN": -10.1, "PBEsol": -10.8, "LDA": -12.6, "HSE06": -7.3, "methods_agree_on_the_sign": "yes"}, "tetragonal (P4₂/nmc)": {"r²SCAN+rVV10": 24.0, "r²SCAN": 29.8, "PBEsol": 23.3, "LDA": 7.7, "HSE06": 26.8, "methods_agree_on_the_sign": "yes"}, "non-polar orthorhombic (Pbcn)": {"r²SCAN+rVV10": 116.8, "r²SCAN": 77.2, "PBEsol": 110.7, "HSE06": 55.9, "methods_agree_on_the_sign": "yes among these, but there is no value in LDA"}}, "lowest_of_these": {"r²SCAN+rVV10": "monoclinic", "r²SCAN": "monoclinic", "PBEsol": "monoclinic", "LDA": "monoclinic", "HSE06": "monoclinic"}, "r²SCAN+rVV10_over_the_polar_phase_in_two_other_quasi_random_arrangements_searched_once_meV_per_formula_unit": [{"monoclinic": -37.4, "antipolar": -14.2, "tetragonal": 22.5, "Pbcn": 111.6}, {"monoclinic": -34.7, "antipolar": -13.3, "tetragonal": 20.4}], "changes": {"from": "Hf0.5Zr0.5O2, stress-free", "the monoclinic (P2₁/c) phase's energy over the polar phase's, in meV per formula unit": {"r²SCAN+rVV10": 6.3, "r²SCAN": 6.7, "PBEsol": 7.0, "LDA": 6.6, "HSE06": 6.7, "methods_agree_on_the_sign": "yes"}, "the antipolar orthorhombic (Pbca) phase's energy over the polar phase's, in meV per formula unit": {"r²SCAN+rVV10": 3.3, "r²SCAN": 2.9, "PBEsol": 3.2, "LDA": 3.3, "HSE06": 3.2, "methods_agree_on_the_sign": "yes"}, "the tetragonal (P4₂/nmc) phase's energy over the polar phase's, in meV per formula unit": {"r²SCAN+rVV10": -29.9, "r²SCAN": -26.6, "PBEsol": -27.2, "LDA": -31.5, "HSE06": -27.4, "methods_agree_on_the_sign": "yes"}, "the non-polar orthorhombic (Pbcn) phase's energy over the polar phase's, in meV per formula unit": {"r²SCAN+rVV10": 28.5, "r²SCAN": 30.7, "PBEsol": 25.2, "HSE06": 36.4, "methods_agree_on_the_sign": "yes among these, but there is no value in LDA"}, "the polar phase's gap, in eV": {"r²SCAN+rVV10": -0.79, "r²SCAN": -0.71, "PBEsol": -0.63, "LDA": -0.69, "HSE06": -0.79, "methods_agree_on_the_sign": "yes"}, "the polar phase's last filled and first empty levels, in eV": {"HSE06": [0.01, -0.78]}}, "phases": {"polar orthorhombic (Pca2₁)": {"search": "PET-MAD relaxed 91 starts, of which 90 kept this phase, and r²SCAN+rVV10 refined 18.", "r²SCAN+rVV10": {"a_b_c_A": [5.255, 5.051, 5.086], "volume_per_cation_site_A3": 33.74, "by_element": {"Lu": {"coordination": 6.3, "bond_A": 2.217, "bader_charge_e": 2.21}, "Hf": {"coordination": 6.7, "bond_A": 2.131, "bader_charge_e": 2.73}, "Zr": {"coordination": 6.6, "bond_A": 2.142, "bader_charge_e": 2.69}, "O": {"coordination": 3.4, "bond_A": 2.139, "bader_charge_e": -1.36}}, "mean_anion_shifts_from_fluorite_A": {"tetragonal_along_a": 0.343, "polar_along_c": 0.272, "antipolar_along_c": 0.268}, "rms_shift_from_the_pure_phase_A": 0.08}, "r²SCAN": {"a_b_c_A": [5.272, 5.062, 5.101]}, "PBEsol": {"a_b_c_A": [5.248, 5.045, 5.079]}, "LDA": {"a_b_c_A": [5.201, 5.007, 5.037]}, "gap_eV": {"r²SCAN+rVV10": 3.79, "r²SCAN": 3.87, "PBEsol": 3.4, "LDA": 3.36, "HSE06": 4.93}, "lowest_sites_found": [{"what": "anion vacancy", "bonded_sites": ["Hf", "Lu", "Zr"], "nearest_dopant_A": 2.0}]}, "monoclinic (P2₁/c)": {"search": "PET-MAD relaxed 91 starts, of which 91 kept this phase, and r²SCAN+rVV10 refined 18.", "r²SCAN+rVV10": {"a_b_c_A": [5.295, 5.132, 5.203], "angles_deg": [90.0, 90.0, 99.1], "volume_per_cation_site_A3": 34.9, "by_element": {"Lu": {"coordination": 6.3, "bond_A": 2.202, "bader_charge_e": 2.2}, "Hf": {"coordination": 6.7, "bond_A": 2.126, "bader_charge_e": 2.72}, "Zr": {"coordination": 6.6, "bond_A": 2.139, "bader_charge_e": 2.68}, "O": {"coordination": 3.4, "bond_A": 2.136, "bader_charge_e": -1.35}}}, "r²SCAN": {"a_b_c_A": [5.325, 5.153, 5.202], "angles_deg": [90.0, 90.0, 99.3]}, "PBEsol": {"a_b_c_A": [5.299, 5.133, 5.192], "angles_deg": [90.0, 90.0, 99.5]}, "LDA": {"a_b_c_A": [5.243, 5.087, 5.159], "angles_deg": [90.0, 90.0, 99.4]}, "gap_eV": {"r²SCAN+rVV10": 3.82, "r²SCAN": 3.88, "PBEsol": 3.41, "LDA": 3.37, "HSE06": 4.96}, "last_filled_and_first_empty_levels'_shifts_from_the_polar_phase_eV": {"HSE06": [0.03, 0.06]}, "lowest_sites_found": [{"what": "anion vacancy", "bonded_sites": ["Hf", "Lu", "Zr"], "nearest_dopant_A": 2.0}]}, "antipolar orthorhombic (Pbca)": {"search": "PET-MAD relaxed 91 starts, of which 91 kept this phase, and r²SCAN+rVV10 refined 18.", "r²SCAN+rVV10": {"a_b_c_A": [5.246, 5.024, 5.089], "volume_per_cation_site_A3": 33.53, "by_element": {"Lu": {"coordination": 6.4, "bond_A": 2.217, "bader_charge_e": 2.2}, "Hf": {"coordination": 6.8, "bond_A": 2.133, "bader_charge_e": 2.73}, "Zr": {"coordination": 6.7, "bond_A": 2.145, "bader_charge_e": 2.69}, "O": {"coordination": 3.4, "bond_A": 2.141, "bader_charge_e": -1.36}}}, "r²SCAN": {"a_b_c_A": [5.256, 5.038, 5.103]}, "PBEsol": {"a_b_c_A": [5.24, 5.018, 5.082]}, "LDA": {"a_b_c_A": [5.199, 4.979, 5.039]}, "gap_eV": {"r²SCAN+rVV10": 3.88, "r²SCAN": 3.98, "PBEsol": 3.49, "LDA": 3.44, "HSE06": 5.04}, "last_filled_and_first_empty_levels'_shifts_from_the_polar_phase_eV": {"HSE06": [-0.1, 0.02]}, "lowest_sites_found": [{"what": "anion vacancy", "bonded_sites": ["Hf", "Lu", "Zr"], "nearest_dopant_A": 2.0}]}, "tetragonal (P4₂/nmc)": {"search": "PET-MAD relaxed 91 starts, of which 91 kept this phase, and r²SCAN+rVV10 refined 18.", "r²SCAN+rVV10": {"a_b_c_A": [5.163, 5.075, 5.08], "volume_per_cation_site_A3": 33.28, "by_element": {"Lu": {"coordination": 7.6, "bond_A": 2.28, "bader_charge_e": 2.24}, "Hf": {"coordination": 6.6, "bond_A": 2.139, "bader_charge_e": 2.73}, "Zr": {"coordination": 6.9, "bond_A": 2.161, "bader_charge_e": 2.7}, "O": {"coordination": 3.4, "bond_A": 2.157, "bader_charge_e": -1.36}}, "rms_shift_from_the_pure_phase_A": 0.12, "share_of_Hf_and_Zr_with_eight_bonds_of_those_that_vacancies_allow": 0.99}, "r²SCAN": {"a_b_c_A": [5.188, 5.087, 5.092]}, "PBEsol": {"a_b_c_A": [5.15, 5.068, 5.073]}, "LDA": {"a_b_c_A": [5.086, 5.027, 5.034]}, "gap_eV": {"r²SCAN+rVV10": 4.51, "r²SCAN": 4.55, "PBEsol": 3.98, "LDA": 3.89, "HSE06": 5.74}, "last_filled_and_first_empty_levels'_shifts_from_the_polar_phase_eV": {"HSE06": [-0.07, 0.75]}, "lowest_sites_found": [{"what": "anion vacancy", "bonded_sites": ["Hf", "Hf", "Zr", "Zr"], "nearest_dopant_A": 4.0}]}, "non-polar orthorhombic (Pbcn)": {"search": "PET-MAD relaxed 91 starts, of which 90 kept this phase, and r²SCAN+rVV10 refined 18.", "r²SCAN+rVV10": {"a_b_c_A": [5.637, 4.996, 5.203], "volume_per_cation_site_A3": 36.63, "by_element": {"Lu": {"coordination": 5.4, "bond_A": 2.172, "bader_charge_e": 2.21}, "Hf": {"coordination": 5.8, "bond_A": 2.083, "bader_charge_e": 2.73}, "Zr": {"coordination": 5.6, "bond_A": 2.089, "bader_charge_e": 2.69}, "O": {"coordination": 2.9, "bond_A": 2.091, "bader_charge_e": -1.36}}}, "r²SCAN": {"a_b_c_A": [5.725, 4.968, 5.246]}, "PBEsol": {"a_b_c_A": [5.673, 4.974, 5.211]}, "gap_eV": {"r²SCAN+rVV10": 3.95, "r²SCAN": 4.01, "PBEsol": 3.67, "HSE06": 5.12}, "last_filled_and_first_empty_levels'_shifts_from_the_polar_phase_eV": {"HSE06": [-0.32, -0.13]}, "lowest_sites_found": [{"what": "anion vacancy", "bonded_sites": ["Lu", "Zr", "Zr"], "nearest_dopant_A": 2.2}]}}, "r²SCAN+rVV10_structure_of_the_polar_phase": {"cell_A": [[10.511, 0.0, 0.0], [0.0, 10.101, 0.0], [0.0, 0.0, 10.171]], "fractional_positions": {"Lu": "0.0134 0.0059 0.0017; 0.2305 0.5198 0.2587", "Hf": "0.0159 0.0098 0.4981; 0.9817 0.2406 0.7495; 0.0157 0.5090 0.5030; 0.9836 0.7425 0.2496; 0.2648 0.2417 0.5010; 0.2662 0.7438 0.5020; 0.5015 0.2364 0.2598; 0.4855 0.2413 0.7512; 0.5138 0.5093 0.9974; 0.5137 0.5114 0.4969; 0.4834 0.7418 0.2487; 0.7338 0.0092 0.7521; 0.7662 0.2416 0.9998; 0.7681 0.2416 0.5019; 0.7668 0.7390 0.9972", "Zr": "0.9844 0.2436 0.2491; 0.0155 0.5086 0.0001; 0.9828 0.7417 0.7511; 0.2341 0.0109 0.2523; 0.2320 0.0058 0.7450; 0.2587 0.2329 0.9826; 0.2343 0.5080 0.7484; 0.2641 0.7416 0.9982; 0.5158 0.0081 0.0033; 0.5161 0.0059 0.5026; 0.4853 0.7409 0.7504; 0.7403 0.0066 0.2499; 0.7328 0.5107 0.2493; 0.7328 0.5072 0.7487; 0.7664 0.7426 0.5003", "O": "0.1409 0.1492 0.1259; 0.1175 0.1479 0.3754; 0.1312 0.1455 0.6219; 0.1190 0.1472 0.8673; 0.0754 0.4036 0.1748; 0.1778 0.4088 0.4405; 0.0632 0.4109 0.6841; 0.1863 0.4108 0.9337; 0.1265 0.6546 0.1240; 0.1145 0.6496 0.3789; 0.1348 0.6442 0.6249; 0.1159 0.6402 0.8738; 0.0682 0.9131 0.1951; 0.1869 0.9154 0.4364; 0.0645 0.9098 0.6766; 0.1864 0.9059 0.9219; 0.3849 0.1406 0.1269; 0.3710 0.1099 0.3752; 0.3848 0.1090 0.6245; 0.3675 0.1006 0.8730; 0.4197 0.3520 0.4088; 0.3160 0.3375 0.6795; 0.4281 0.3422 0.9279; 0.3837 0.6057 0.1244; 0.3706 0.6163 0.3797; 0.3833 0.6047 0.6251; 0.3668 0.6062 0.8743; 0.3215 0.8483 0.1748; 0.4333 0.8441 0.4275; 0.3187 0.8397 0.6775; 0.4365 0.8396 0.9309; 0.6384 0.1442 0.1287; 0.6218 0.1430 0.3807; 0.6354 0.1455 0.6290; 0.6137 0.1445 0.8787; 0.5533 0.4078 0.1753; 0.6747 0.4040 0.4247; 0.5634 0.4072 0.6738; 0.6791 0.4075 0.9283; 0.6314 0.6444 0.1246; 0.6153 0.6448 0.3743; 0.6319 0.6422 0.6233; 0.6170 0.6438 0.8749; 0.5656 0.9142 0.1843; 0.6846 0.9098 0.4310; 0.5664 0.9106 0.6817; 0.6826 0.9109 0.9323; 0.8815 0.1123 0.1288; 0.8680 0.1068 0.3779; 0.8836 0.1048 0.6248; 0.8610 0.1106 0.8721; 0.8148 0.3453 0.1772; 0.9288 0.3440 0.4293; 0.8160 0.3402 0.6777; 0.9334 0.3387 0.9296; 0.8816 0.6057 0.1249; 0.8658 0.6056 0.3745; 0.8829 0.6059 0.6251; 0.8639 0.6001 0.8747; 0.8177 0.8399 0.1760; 0.9328 0.8417 0.4296; 0.8139 0.8406 0.6809; 0.9289 0.8308 0.9267"}}, "notes_on_the_results": {"doubts": ["In LDA, the Pbcn phase relaxed to a structure nearer to the tetragonal phase. It ended 0.13 Å rms from the pure tetragonal phase, with 0 atoms over 0.7 Å from its sites, and 11% of the way to the polar phase."]}, "run_times": ["one phase's search with PET-MAD, and its r²SCAN+rVV10 relaxations in our DFT code, 10 runs (95 atoms): 679 to 3,521 s each on 4 vCPUs (AMD EPYC).", "tighter r²SCAN+rVV10 relaxations of the phases in our DFT code, 14 runs (95 atoms): 55 to 207 s each on 8 vCPUs (AMD EPYC, Intel Xeon).", "r²SCAN+rVV10 single points in our DFT code, with a search for lower electronic states and Bader charges (95 atoms): 970 s on 16 vCPUs (AMD EPYC).", "the phases, bands and saddle relaxed again in r²SCAN, in our DFT code, with steps from PET-MAD (95 atoms): 2,149 s on 8 vCPUs (AMD EPYC).", "tighter r²SCAN relaxations of the phases in our DFT code (95 atoms): 339 s on 8 vCPUs (Intel Xeon).", "r²SCAN single points in our DFT code, with a search for lower electronic states (95 atoms): 507 s on 16 vCPUs (AMD EPYC).", "the phases, bands and saddle relaxed again in PBEsol, in our DFT code, with steps from PET-MAD (95 atoms): 1,382 s on 8 vCPUs (AMD EPYC).", "tighter PBEsol relaxations of the phases in our DFT code (95 atoms): 260 s on 8 vCPUs (Intel Xeon).", "PBEsol single points in our DFT code, with a search for lower electronic states (95 atoms): 195 s on 16 vCPUs (Intel Xeon).", "the phases, bands and saddle relaxed again in LDA, in our DFT code, with steps from PET-MAD (95 atoms): 1,871 s on 8 vCPUs (AMD EPYC).", "tighter LDA relaxations of the phases in our DFT code (95 atoms): 212 s on 8 vCPUs (AMD EPYC).", "LDA single points in our DFT code, with a search for lower electronic states (95 atoms): 83 s on 16 vCPUs (AMD EPYC).", "HSE06 single points in our DFT code, with a search for lower electronic states (95 atoms): 89 s on one H100.", "one phase's search with PET-MAD, and its r²SCAN+rVV10 relaxations in our DFT code, 10 runs (95 atoms): 480 to 1,582 s each on 8 vCPUs (AMD EPYC).", "r²SCAN+rVV10 single points in our DFT code, with a search for lower electronic states, 2 runs (95 atoms): 156 to 173 s each on 16 vCPUs (AMD EPYC)."]}